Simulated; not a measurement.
{"formula": "Rh5InGa4", "space_group": "P4/mmm", "property": "orbital make-up of the electronic states", "method": {"name": "r²SCAN, with Löwdin's projections of the states", "program": "our DFT code", "known_error": "In our tests on 61 crystals, our DFT code and VASP agreed within 0.05 eV on a centre and 1 point on a share nine times in ten, but another choice of orbitals often changes a share by 10 to 60% of itself, and typically moves a centre by 0.1 eV, or by 0.3 for an early metal's d and 0.7 for a metal's p."}, "notes": ["Our DFT code projects the states on free atoms' orbitals, made orthogonal by Löwdin's method, and our own script averages over energy, so counts and shares are approximate.", "A shell's centre is the mean energy of the middle 80% of its filled states, over all its element's atoms, and its marks are the means around their 10% and 90% points. Its count includes its share of the bonds, so a formally empty shell has one too.", "Energies are from the Fermi level, and states are counted down to −12 eV, or −17 for In 5s, In 5p, Ga 4s and Ga 4p. A shell may have gaps between its marks, so its centre is a mean and needn't be a level. Weight in a distant band can pull a mark far out, and the centre too.", "Densities of states are of both spins, and are converged to about 5%, except beside narrow peaks and in dips. Those at the Fermi level are averaged over about 0.1 eV, so beside a steep edge they take in its tail.", "The rest of the states lies in shells that aren't named, such as most elements' outer s, or in no orbital, as between the atoms. Most metals' empty p shells aren't projected on, so their neighbours' counts and shares take in part of that weight.", "These states are calculated without spin–orbit coupling, which would split In 5p."], "values": {"filled_shells": {"Rh 4d": {"electrons_per_atom": 8.4, "centre_eV": -2.94, "lower_mark_eV": -5.4, "upper_mark_eV": -1.3}, "In 5s": {"electrons_per_atom": 0.9, "centre_eV": -7.07, "lower_mark_eV": -9.5, "upper_mark_eV": -4.0}, "In 5p": {"electrons_per_atom": 2.0, "centre_eV": -4.26, "lower_mark_eV": -8.2, "upper_mark_eV": -1.2}, "Ga 4s": {"electrons_per_atom": 1.0, "centre_eV": -8.12, "lower_mark_eV": -10.2, "upper_mark_eV": -5.0}, "Ga 4p": {"electrons_per_atom": 2.0, "centre_eV": -4.73, "lower_mark_eV": -8.7, "upper_mark_eV": -1.7}}, "states_at_the_fermi_level_per_eV_per_atom": 0.26, "mean_states_per_eV_per_atom_in_ranges_from_the_fermi_level": {"−1.5 to 0 eV": 0.43, "−0.3 to 0 eV": 0.28, "0 to 0.3 eV": 0.26, "0 to 1.5 eV": 0.41}, "shares_at_the_fermi_level_percent": {"Rh 4d": 63, "Ga 4p": 18, "Ga 4s": 6, "In 5p": 6, "In 5s": 1, "the rest": 6}, "states_at_the_fermi_level_per_eV_per_atom_of_its_element": {"Rh 4d": 0.33, "In 5s": 0.025, "In 5p": 0.16, "Ga 4s": 0.042, "Ga 4p": 0.12}}, "structure": {"cell": {"a": 2.986, "c": 15.848}, "sites": [["Rh", "1a", 0, 0, 0], ["Rh", "2g", 0, 0, 0.1893], ["Rh", "2g", 0, 0, 0.3797], ["In", "1d", 0.5, 0.5, 0.5], ["Ga", "2h", 0.5, 0.5, 0.0961], ["Ga", "2h", 0.5, 0.5, 0.2894]], "relaxed_in": "r²SCAN", "starting_structure": "a calculated one from the Open Quantum Materials Database"}, "ground_state": {"method": "r²SCAN", "program": "our DFT code", "energy_above_hull_meV_per_atom": 0, "magnetic_order": "none"}, "notes_on_the_results": {"notes": ["Within 1.5 eV of the Fermi level the density of states, per eV and atom and averaged over about 0.1 eV, is highest (1.23) at the lower end of that range. Within 1.5 eV of the Fermi level it is lowest (0.25) at +0.05 eV."]}, "run_times": {"this_property": ["Our DFT code, r²SCAN single point with density of states (10 atoms, 432 k-points, 2,420-point k-mesh for the density of states): 20 s on 16 vCPUs (AMD EPYC)."]}}